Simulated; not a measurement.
{"formula": "Sr3Au2", "space_group": "R-3", "property": "surface energy and work function", "of": {"face": "(1 1 -2 6)", "termination": "Sr2Au, with Sr at 0.09 Å beneath it as cut"}, "method": {"name": "r²SCAN on a slab", "program": "dft", "known_error": "In our r²SCAN tests, work functions were 0.2 eV too low on average and up to 0.7 (37 faces of 16 crystals), and five elements' mean surface energies within 21% of measurement; compounds' are untested."}, "notes": ["The surface stress is rough: in our test on one face of a metal, it went from 0.8 to 1.9 N/m with the mesh and the thickness.", "The cut breaks 13.6 Sr–Au (3.20 to 3.65 Å), 5.2 Sr–Sr (3.72 to 4.04 Å) and 1.0 Au–Au (3.18 Å) bonds per nm², for the two new faces together.", "The slab is bare and stoichiometric. A learned potential (PET-OMat) chose its cut and starting positions, from which r²SCAN relaxed it. A reconstruction may have been missed, and no other thickness was tried.", "The values leave out spin–orbit coupling."], "structure": {"cell": {"a": 9.653, "c": 18.552}, "sites": [["Sr", "3a", 0, 0, 0], ["Sr", "6c", 0, 0, 0.2006], ["Sr", "18f", 0.0115, 0.2624, 0.5931], ["Au", "18f", 0.0239, 0.6115, 0.5673]], "relaxed_in": "r²SCAN", "starting_structure": "a measured one from the Crystallography Open Database", "slab": {"atoms": 60, "thickness_A": 10.4, "surface_cell": {"a": 12.75, "b": 15.99, "gamma": 70.1}}}, "values": {"surface_energy_J_per_m2": 0.54, "work_function_eV": 2.68, "tensile_surface_stress_averaged_over_directions_N_per_m": 0.5, "outer_atoms_move_out_from_slab_middle_A": {"Sr": {"least": -0.22, "greatest": 0.05}, "Au": -0.35}}, "ground_state": {"method": "r²SCAN", "program": "dft", "energy_above_hull_meV_per_atom": 0, "magnetic_order": "none"}, "run_times": {"this_property": ["The learned potential PET-OMat, first guess at the structure, which DFT may not use (15 atoms): 8 s on 4 vCPUs (Intel Xeon).", "The learned potential PET-OMat, screening and relaxations of candidate slabs, 3 runs (at most 112 atoms): from 39 s (1 face) to 3.4 min (15 faces) on 16 vCPUs, summing to 4.8 min.", "r²SCAN relaxation in a fixed cell, 3 runs (cell with vacuum): from 69 s (30 atoms, 25 k-points, 4 steps) to 2.5 min (60 atoms, 8 k-points, 4 steps) on 16 vCPUs (AMD EPYC), summing to 5.8 min.", "r²SCAN single point, 5 runs: from 83 s (30 atoms, 49 k-points, cell with vacuum) to 4.2 min (60 atoms, 18 k-points, cell with vacuum) on 16 vCPUs, summing to 11 min.", "r²SCAN single point (15 atoms, 441 k-points): 3.5 min on 4 vCPUs (AMD EPYC).", "Together these used 6.0 vCPU-hours.", "These runs were for 3 cuts of its faces together."]}}